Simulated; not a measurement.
{"formula": "BaMg6Sn6", "space_group": "Immm", "property": "Bader charges", "method": {"name": "r²SCAN, with Bader's analysis of the density", "program": "our DFT code", "known_error": "In our tests on over 100 crystals, our DFT code's and VASP's mean charges of an element differed by 0.01 e in the median, and by about 0.3 e at most, in perchlorates, where our DFT code's match a calculation with all the electrons."}, "notes": ["Sites are numbered by element in the order of the structure's list, and are given only where an element's atoms differ by 0.05 e or more.", "A Bader charge is not an oxidation state: in a salt it's usually smaller, and in an alloy it also counts how the atoms share the space.", "Our own script averages the atoms' charges, and gives any maximum of the density on a bond between two like atoms of a non-metal or metalloid to those atoms.", "Electrons between the atoms, as in an electride, count as an atom's unless the density has a maximum there.", "The values leave out spin–orbit coupling.", "The remaining notes are on the crystal's structure and ground state.", "r²SCAN puts grey tin, the reference for Sn, about 0.1 eV per atom too far below white tin, the metal (against the real difference in Mehl et al., arXiv:2010.07168). So a metal's formation energy can be about 0.1 eV too high for each Sn atom, as our fit to measured intermetallics also finds, with a wide scatter. That changes its energy above the hull only where elemental Sn is a competing phase."], "values": {"mean_charges_e": {"Ba": 1.15, "Mg": 1.47, "Sn": -1.66}, "charges_of_unlike_sites_e": {"Sn1": -1.34, "Sn2": -1.88, "Sn3": -1.77}, "mean_basin_volumes_Å3": {"Ba": 26.9, "Mg": 7.9, "Sn": 43.4}}, "structure": {"cell": {"a": 6.268, "b": 9.557, "c": 11.165}, "sites": [["Ba", "2a", 0, 0, 0], ["Mg", "4h", 0, 0.2285, 0.5], ["Mg", "8k", 0.25, 0.25, 0.25], ["Sn", "4g", 0, 0.3501, 0], ["Sn", "4i", 0, 0, 0.3178], ["Sn", "4j", 0.5, 0, 0.1571]], "relaxed_in": "r²SCAN", "starting_structure": "a calculated one from the Alexandria database"}, "ground_state": {"method": "r²SCAN", "program": "our DFT code", "energy_above_hull_meV_per_atom": 138, "magnetic_order": "none"}, "run_times": {"this_property": ["Our DFT code, r²SCAN single point with Bader charges (13 atoms, 288 k-points): 11 s on 16 vCPUs (AMD EPYC)."]}}